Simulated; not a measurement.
{"material": "amorphous SiO₂/largely crystalline HfO₂ with an oxide layer of 75% Ba and 25% Ca", "family": "dipole layers between amorphous silica and largely crystalline hafnia", "design": {"dopant": "Ca", "codopant": "Ba", "share": 75}, "added_cations_1e14_per_cm2": {"Ba": 5.44, "Ca": 1.81}, "method": "Learned potentials made this structure. NEP89 quenched the two films, and PET-MAD relaxed them, and then, with every mass set to 25 u, melted the middle of the stack at 5000 K, held it at 3200 K for 4.5 ps, cooled it to 1400 K in 9 ps and then to 100 K, and relaxed it. r²SCAN at 500 eV (PAW, Γ point, dipole correction) then relaxed it for up to 12 steps, towards 0.12 eV/Å. Atoms tagged 0 stayed where the potentials put them, and those tagged 2 moved as one body. The undoped stacks' and crystalline oxides' values were calculated beforehand in the DFT code, with the same PAW files. A threshold shift is the vacuum step of a blank, which is the same stack with a layer of HfO₂, less this stack's.", "check_against_measurements": "This method missed its check: for six elements, differences between mean shifts were 0.32 V off, where 0.25 was allowed and predicting no change gives 0.44. That supports a large change's direction, and not its size. The other quantities are unchecked. No measured shift was compared for Ba. No measured shift was compared for Ca.", "limits": "There is no silicon channel, gate metal or fixed charge, and the layer was put at the interface by hand. The potentials have no explicit long-range electrostatics. PET-MAD's energies favour large dipoles more than r²SCAN's do, so it probably exaggerates differences between layers. The slab's free faces can set its gap. The melt's height is fixed by an assumed volume for each oxide, which the added thickness mostly repeats.", "note": "This is one small glass. Its step scatters from glass to glass by 0.6 to 1.2 V, depending on the layer, so only the mean of many is a prediction. A state's shares are as the DFT code divides it among the atoms, and another division would give other shares.", "zero_of_the_shifts": "The blank only adds HfO₂ to HfO₂, which should shift nothing, yet its vacuum step lies 0.26 ± 0.05 V from that of the stack with no layer, for an unknown cause. So the zero of these shifts is unsure by about that much, and those from the blank were mostly more negative than the measured ones.", "threshold_shift_of_all_cells_V": {"mean": -1.33, "standard_error": 0.085, "cells": 128, "mean_from_the_stack_with_no_layer": -1.065}, "r2SCAN": {"vacuum_step_hafnia_less_silica_eV": -1.065, "slab_gap_eV": 4.081, "highest_filled_state_shares": {"O": 0.94, "Si": 0.01, "Hf": 0.03, "Ba": 0.01, "Ca": 0.0}, "lowest_empty_state_shares": {"O": 0.4, "Si": 0.0, "Hf": 0.6, "Ba": 0.0, "Ca": 0.0}, "threshold_shift_V": -0.081, "largest_force_left_eV_per_angstrom": 0.117, "dopants": {"Ba": {"effective_coordination_number": 5.08, "oxygen_bond_angstrom": 2.665, "share_of_its_oxygens_on_Si": 0.64, "share_of_its_oxygens_on_Hf": 0.48}, "Ca": {"effective_coordination_number": 5.1, "oxygen_bond_angstrom": 2.343, "share_of_its_oxygens_on_Si": 0.5, "share_of_its_oxygens_on_Hf": 0.6}}, "Si_O_Si_bridges": 42, "oxygens_on_one_Si": 12, "O_O_bonds": 0}, "structure_from_the_learned_potentials": {"cell_angstrom": [10.5, 10.5, 29.0], "elements": "O O O O O O O O O Si O O Si Si O Si Si Si O O O O O O O Si O O O O O Si O O O O O O O O O O Si Si Si O Si O O O Si O O O Si Si O O Si Si Si O Si O Si Si O O Si O Si Si O Hf O O Hf Hf Hf O O Hf Hf O O O O Hf O O O O Hf Hf Hf Hf Hf O O O O Hf Hf O O O Hf O Hf O O O Hf Hf O O Hf O O Hf O Hf O O O Hf Hf O O O O O O Hf O O O O O O O O O O Ba O O O Ba O O O Ba Ba Ba Ca Ba O O Ca", "tags": "0110111011010100010100100010011100100001110011011111110100010000010011112111221212211112112211111122211222221222112122222212122111112212221211111111111111111111", "positions_angstrom": [[2.528, 2.356, 7.546], [10.121, 7.767, 9.877], [7.408, 2.369, 13.202], [9.384, 2.866, 5.273], [2.4, 1.568, 12.193], [9.385, 4.712, 9.702], [8.314, 7.073, 14.218], [5.701, 1.542, 7.931], [4.028, 1.966, 9.988], [4.352, 5.582, 15.397], [9.777, 0.232, 5.543], [1.03, 5.412, 10.743], [1.121, 2.605, 8.32], [0.192, 3.741, 13.479], [4.651, 5.591, 5.003], [5.046, 5.304, 8.157], [5.757, 1.38, 6.318], [10.114, 9.436, 9.476], [10.267, 6.33, 7.358], [0.026, 2.47, 14.469], [6.161, 8.542, 7.661], [0.676, 4.146, 8.163], [3.246, 6.746, 14.965], [8.3, 8.687, 5.991], [2.06, 7.514, 8.144], [2.782, 2.344, 5.927], [1.262, 9.766, 9.284], [6.246, 7.569, 5.218], [6.214, 5.723, 7.126], [10.496, 7.072, 12.478], [6.584, 10.48, 12.284], [0.555, 6.988, 10.947], [2.756, 3.814, 5.239], [6.211, 10.37, 5.844], [6.584, 2.039, 10.496], [10.495, 1.789, 7.478], [9.468, 9.701, 7.997], [2.093, 6.323, 5.834], [4.251, 1.66, 5.705], [3.861, 8.988, 9.042], [0.93, 2.644, 9.94], [6.135, 8.791, 10.234], [6.706, 8.83, 6.164], [8.045, 3.649, 5.859], [2.337, 8.567, 9.327], [4.162, 10.22, 11.381], [3.29, 5.213, 5.822], [9.56, 4.892, 13.907], [1.662, 4.359, 13.529], [4.923, 6.616, 9.137], [3.765, 1.298, 11.466], [5.458, 3.994, 9.035], [5.194, 8.125, 12.59], [0.222, 6.831, 15.172], [1.117, 7.121, 6.873], [6.505, 1.644, 12.121], [1.428, 1.684, 5.278], [7.371, 4.934, 5.031], [9.78, 4.975, 8.125], [0.146, 4.002, 10.537], [6.162, 5.963, 5.52], [6.855, 2.518, 5.883], [9.676, 9.382, 6.426], [8.59, 4.231, 7.299], [10.389, 1.69, 5.847], [5.301, 8.227, 8.983], [3.717, 4.89, 7.352], [0.492, 8.458, 6.181], [5.538, 9.358, 11.652], [9.527, 10.248, 10.662], [5.468, 2.375, 9.333], [9.781, 6.532, 13.884], [3.578, 9.204, 23.997], [1.788, 8.142, 15.661], [1.927, 2.86, 18.254], [3.3, 8.811, 16.859], [1.829, 2.803, 23.567], [1.83, 8.052, 23.564], [3.59, 4.215, 18.44], [7.081, 6.763, 23.933], [8.825, 0.542, 18.236], [3.578, 5.388, 22.466], [5.329, 8.051, 23.565], [1.866, 10.457, 18.541], [5.309, 3.021, 18.127], [3.649, 4.48, 16.384], [7.124, 5.938, 20.31], [0.083, 0.139, 22.466], [8.577, 5.901, 18.009], [0.341, 8.057, 19.689], [0.077, 3.954, 23.99], [5.328, 9.519, 22.177], [2.02, 1.584, 19.788], [5.334, 1.814, 19.781], [5.21, 6.76, 19.865], [10.431, 9.694, 18.607], [7.115, 4.25, 18.209], [5.748, 6.325, 15.757], [0.08, 6.764, 23.933], [3.58, 1.514, 23.939], [1.83, 4.268, 22.175], [7.057, 9.812, 18.358], [3.764, 9.517, 18.618], [8.832, 9.522, 22.173], [1.831, 1.541, 21.985], [8.832, 6.793, 21.979], [8.829, 2.801, 23.56], [0.08, 9.206, 23.991], [8.683, 1.817, 19.85], [7.076, 3.952, 23.986], [5.326, 1.54, 21.979], [7.08, 1.512, 23.93], [8.968, 6.733, 19.78], [1.804, 6.655, 19.856], [5.329, 6.79, 21.981], [5.678, 8.398, 18.82], [5.328, 2.802, 23.56], [8.829, 4.271, 22.172], [8.835, 1.543, 21.977], [0.079, 5.387, 22.465], [1.832, 6.79, 21.981], [7.08, 0.136, 22.464], [0.058, 0.769, 20.232], [3.579, 3.955, 23.992], [8.546, 8.51, 18.868], [7.078, 5.388, 22.464], [3.579, 0.137, 22.47], [0.06, 5.557, 20.331], [5.27, 0.386, 18.232], [7.309, 9.566, 16.43], [3.565, 5.49, 20.332], [3.65, 0.344, 20.317], [1.832, 9.516, 22.173], [8.831, 8.054, 23.561], [7.078, 0.405, 20.25], [3.579, 6.763, 23.936], [0.08, 1.513, 23.936], [5.327, 4.269, 22.17], [3.383, 7.973, 19.82], [7.08, 9.204, 23.99], [6.99, 2.992, 20.0], [3.632, 2.861, 20.091], [9.032, 3.271, 18.606], [0.172, 8.937, 16.824], [5.267, 8.73, 15.029], [2.059, 5.71, 18.177], [2.025, 7.774, 10.772], [7.488, 3.785, 16.344], [8.252, 1.54, 15.543], [4.91, 1.975, 12.472], [4.75, 4.697, 14.051], [1.891, 9.369, 14.282], [3.2, 2.58, 14.535], [3.487, 6.055, 12.32], [0.341, 0.28, 12.653], [7.076, 4.916, 14.414], [0.181, 4.38, 16.968], [10.182, 3.395, 11.949], [5.348, 5.482, 18.41], [8.681, 7.686, 16.405]]}, "structure_after_r2SCAN": {"cell_angstrom": [10.5, 10.5, 29.0], "elements": "O O O O O O O O O Si O O Si Si O Si Si Si O O O O O O O Si O O O O O Si O O O O O O O O O O Si Si Si O Si O O O Si O O O Si Si O O Si Si Si O Si O Si Si O O Si O Si Si O Hf O O Hf Hf Hf O O Hf Hf O O O O Hf O O O O Hf Hf Hf Hf Hf O O O O Hf Hf O O O Hf O Hf O O O Hf Hf O O Hf O O Hf O Hf O O O Hf Hf O O O O O O Hf O O O O O O O O O O Ba O O O Ba O O O Ba Ba Ba Ca Ba O O Ca", "tags": "0110111011010100010100100010011100100001110011011111110100010000010011112111221212211112112211111122211222221222112122222212122111112212221211111111111111111111", "positions_angstrom": [[2.528, 2.356, 7.546], [10.21, 7.9, 9.879], [7.933, 2.205, 12.977], [9.384, 2.866, 5.273], [2.718, 1.868, 12.317], [9.44, 4.759, 9.722], [8.677, 7.508, 14.26], [5.701, 1.542, 7.931], [4.194, 2.038, 10.077], [4.631, 6.063, 15.296], [9.777, 0.232, 5.543], [1.134, 5.582, 10.631], [1.121, 2.605, 8.32], [0.556, 4.143, 13.514], [4.651, 5.591, 5.003], [5.046, 5.304, 8.157], [5.757, 1.38, 6.318], [10.18, 9.546, 9.453], [10.267, 6.33, 7.358], [0.472, 2.906, 14.544], [6.161, 8.542, 7.661], [0.676, 4.146, 8.163], [3.556, 7.241, 14.872], [8.3, 8.687, 5.991], [2.06, 7.514, 8.144], [2.782, 2.344, 5.927], [1.314, 9.869, 9.141], [6.246, 7.569, 5.218], [6.214, 5.723, 7.126], [10.757, 7.316, 12.449], [6.824, 10.453, 12.133], [0.71, 7.156, 10.906], [2.756, 3.814, 5.239], [6.211, 10.37, 5.844], [6.782, 2.052, 10.389], [10.495, 1.789, 7.478], [9.468, 9.701, 7.997], [2.093, 6.323, 5.834], [4.251, 1.66, 5.705], [3.896, 9.082, 8.934], [0.968, 2.71, 9.96], [6.128, 8.752, 10.206], [6.706, 8.83, 6.164], [8.045, 3.649, 5.859], [2.377, 8.667, 9.226], [4.308, 10.304, 11.459], [3.29, 5.213, 5.822], [9.935, 5.29, 13.99], [2.015, 4.771, 13.489], [4.879, 6.632, 9.116], [4.032, 1.413, 11.585], [5.526, 4.018, 9.018], [5.441, 8.206, 12.65], [0.609, 7.366, 15.141], [1.117, 7.121, 6.873], [6.842, 1.607, 12.002], [1.428, 1.684, 5.278], [7.371, 4.934, 5.031], [9.78, 4.975, 8.125], [0.276, 4.153, 10.523], [6.162, 5.963, 5.52], [6.855, 2.518, 5.883], [9.676, 9.382, 6.426], [8.59, 4.231, 7.299], [10.389, 1.69, 5.847], [5.286, 8.239, 8.955], [3.717, 4.89, 7.352], [0.492, 8.458, 6.181], [5.675, 9.398, 11.632], [9.653, 10.432, 10.61], [5.586, 2.399, 9.325], [10.135, 6.935, 13.919], [4.108, 9.996, 23.892], [2.217, 8.732, 15.535], [2.383, 3.608, 18.248], [3.775, 9.58, 16.631], [2.358, 3.595, 23.462], [2.359, 8.844, 23.46], [4.077, 4.939, 18.39], [7.61, 7.555, 23.828], [9.346, 1.274, 18.112], [4.108, 6.18, 22.361], [5.859, 8.843, 23.46], [2.378, 11.206, 18.403], [5.785, 3.759, 18.053], [3.946, 5.002, 16.33], [7.638, 6.702, 20.216], [0.612, 0.93, 22.361], [9.071, 6.627, 17.93], [0.855, 8.819, 19.607], [0.606, 4.746, 23.885], [5.857, 10.31, 22.072], [2.534, 2.3, 19.709], [5.837, 2.533, 19.67], [5.72, 7.518, 19.747], [10.95, 10.424, 18.497], [7.617, 4.971, 18.146], [6.022, 6.796, 15.688], [0.609, 7.556, 23.828], [4.11, 2.306, 23.834], [2.359, 5.059, 22.07], [7.572, 10.533, 18.244], [4.268, 10.26, 18.413], [9.361, 10.314, 22.068], [2.361, 2.333, 21.88], [9.362, 7.585, 21.874], [9.358, 3.593, 23.455], [0.61, 9.998, 23.886], [9.205, 2.544, 19.744], [7.606, 4.744, 23.881], [5.855, 2.331, 21.874], [7.61, 2.304, 23.825], [9.49, 7.476, 19.69], [2.322, 7.424, 19.75], [5.858, 7.582, 21.876], [6.186, 9.126, 18.657], [5.857, 3.594, 23.455], [9.358, 5.063, 22.067], [9.364, 2.334, 21.872], [0.608, 6.179, 22.36], [2.361, 7.581, 21.877], [7.609, 0.928, 22.359], [0.576, 1.481, 20.143], [4.109, 4.747, 23.888], [9.06, 9.245, 18.781], [7.608, 6.18, 22.36], [4.109, 0.929, 22.366], [0.588, 6.319, 20.234], [5.791, 1.122, 18.073], [7.834, 10.203, 16.326], [4.075, 6.263, 20.238], [4.187, 1.07, 20.184], [2.362, 10.308, 22.068], [9.36, 8.846, 23.456], [7.591, 1.138, 20.134], [4.108, 7.554, 23.832], [0.609, 2.305, 23.832], [5.856, 5.061, 22.066], [3.895, 8.733, 19.627], [7.609, 9.996, 23.885], [7.496, 3.711, 19.89], [4.144, 3.598, 20.021], [9.558, 4.029, 18.564], [0.694, 9.555, 16.769], [5.824, 9.166, 14.952], [2.573, 6.484, 18.072], [2.159, 7.941, 10.7], [7.94, 4.433, 16.302], [8.663, 2.146, 15.47], [5.293, 2.005, 12.512], [5.063, 5.108, 14.012], [2.068, 9.868, 14.101], [3.507, 2.94, 14.581], [3.742, 6.282, 12.2], [0.452, 0.792, 12.518], [7.376, 5.554, 14.438], [0.707, 5.058, 16.897], [10.472, 3.69, 12.036], [5.848, 6.214, 18.329], [9.226, 8.356, 16.365]]}, "run_times": ["melt and quench of 2 cells with the learned potential PET-MAD, 64 runs (160 atoms): 2,040 to 4,809 s each on 4 vCPUs (AMD EPYC, Intel Xeon).", "r²SCAN relaxation, 128 runs (160 atoms): 93 to 1,182 s each on 16 vCPUs (AMD EPYC, Intel Xeon).", "HSE06 single point, 4 runs (160 atoms): 399 to 710 s each on 16 vCPUs (AMD EPYC, Intel Xeon)."]}